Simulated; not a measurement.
{"formula": "Pd6Si2B", "space_group": "P-62m", "property": "relaxed structure and formation energy", "method": {"name": "r²SCAN", "program": "dft", "known_error": "On alloys and other crystals with few anions or none in our tests, it missed measured formation enthalpies by 0.05 eV per atom and volumes by 1.5% on average. Its competing phases and elements may have used any of our builds. Put on one zero, their energies agreed within 0.13 meV per atom in nine of ten, but about one magnetic run in fifty ended in another state."}, "notes": ["A learned potential took the relaxation's first steps, and DFT finished it. No distortion of lower symmetry was looked for, except any that an order of spins or orbitals brings, so the crystal may be unstable against one.", "The hull is built from a list of measured and predicted phases of these elements, in the same method. Most of those were relaxed by a learned potential and then loosely by DFT, which in a few left the potential's cell as it was.", "In our tests the cohesive energies of 22 transition metals missed by 0.4 eV per atom on average, and a compound carries its elements' errors in proportion.", "The states at the Fermi level are averaged over about 0.1 eV.", "A label such as Pd1 counts that element's sites, in the structure's order.", "Our list of phases has no other structure of this formula, so none was compared."], "structure": {"cell": {"a": 6.576, "c": 3.166}, "sites": [["Pd", "3f", 0.2445, 0, 0], ["Pd", "3g", 0.5968, 0, 0.5], ["Si", "2c", "1/3", "2/3", 0], ["B", "1b", 0, 0, 0.5]], "relaxed_in": "r²SCAN", "before_relaxation": {"source": "a calculated one from the Alexandria database", "space_group": "P-62m", "cell": {"a": 6.639, "c": 3.19}, "sites": [["Pd", "3f", 0.2445, 0, 0], ["Pd", "3g", 0.5972, 0, 0.5], ["Si", "2c", "1/3", "2/3", 0], ["B", "1b", 0, 0, 0.5]]}}, "values": {"formation_energy_eV_per_atom": -0.49, "energy_above_hull_meV_per_atom": 57, "cohesive_energy_eV_per_atom": 4.95, "band_gap_eV": 0.0, "states_at_fermi_level_per_eV_per_atom": 0.33, "unenhanced_sommerfeld_coefficient_mJ_per_K2_per_mol_of_atoms": 0.77, "density_g_per_cm3": 9.88, "volume_Å3_per_atom": 13.18, "magnetic_order": "none", "dimensions_of_bonding": 3, "is_polar": false, "nearest_neighbours_Å": {"Pd–B": 2.26, "Pd–Si": 2.54}, "neighbours": {"Pd1": "2 B at 2.26 Å (89° apart), 2 Si at 2.54 Å and 8 Pd (2 at 2.78, 4 at 2.80 and 2 at 2.81 Å)", "Pd2": "4 Si at 2.55 Å, 1 B at 2.65 Å and 6 Pd (4 at 2.80 and 2 at 2.81 Å)", "Si": "9 Pd (3 at 2.54 and 6 at 2.55 Å)", "B": "9 Pd (6 at 2.26 and 3 at 2.65 Å)"}, "shortest_distances_of_other_pairs_Å": {"Si–Si": 3.17}, "lowest_mixture_of_other_formulas": [{"formula": "Pd2Si", "space_group": "P-62m", "share_of_atoms": 0.667, "formation_energy_eV_per_atom": -0.683, "structure_is_from": "the Materials Project"}, {"formula": "Pd2B", "space_group": "Pnnm", "share_of_atoms": 0.333, "formation_energy_eV_per_atom": -0.277, "structure_is_from": "the Materials Project"}], "energy_above_that_mixture_meV_per_atom": 57}, "notes_on_the_results": {"notes": ["The formation energy is relative to fcc Pd (ferromagnetic in r²SCAN, unlike the real metal; the moments lower that metal by about 10 meV per Pd atom), diamond Si and α-rhombohedral B.", "The relaxed crystal is itself among the listed phases, one built by analogy with a form of Ni₆Si₂B.", "No lower state came from starting with parallel spins."]}, "run_times": {"relaxation_and_ground_state": ["The learned potential PET-MAD, first guess at the structure, which DFT may not use (9 atoms): 8 s on 4 vCPUs (AMD EPYC).", "r²SCAN single point, 5 runs (9 atoms): from 8 s (297 k-points, light settings) to 22 s (1,024 k-points) on 4 vCPUs (AMD EPYC), summing to 73 s.", "r²SCAN relaxation (9 atoms, 432 k-points, 7 steps): 24 s on 4 vCPUs (AMD EPYC).", "r²SCAN single point with band energies (9 atoms, 468 k-points, bands at 172 k-points): 23 s on 4 vCPUs (AMD EPYC).", "Together these used 8.5 vCPU-minutes."]}}